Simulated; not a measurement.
{"formula": "Ca3CrN3", "space_group": "Cmcm", "property": "refractive index and optical absorption", "method": {"name": "r²SCAN by independent particles, moved to HSE06's gap, without excitons, local fields, phonons or spin–orbit coupling", "program": "dft", "known_error": "We have no test on magnets, and in our tests on 54 other crystals with direct gaps over 1.2 eV, it missed the refractive index measured below the gap by 3% on average."}, "notes": ["HSE06 can open a false gap in a magnetic chalcogenide, pnictide or intermetallic compound of V, Cr, Fe, Co or Ni that is really a metal, or make a real gap far too wide: in one of our tests three times the measured one.", "The onsets share the error of HSE06's gap. In our tests on 44 magnetic insulators of 3d metals, HSE06 missed the measured gap, mostly an edge of absorption, by 0.7 eV on average, and was usually too wide.", "The remaining notes are on the crystal's structure and ground state.", "r²SCAN can choose the wrong magnetic order, or give one to a crystal that really has none."], "caution": "Some of these results are doubtful; see the notes after them.", "structure": {"cell": {"a": 8.437, "b": 10.199, "c": 5.018}, "sites": [["Ca", "4c", 0, 0.1078, 0.25], ["Ca", "8g", 0.2157, 0.3828, 0.25], ["Cr", "4c", 0, 0.6951, 0.25], ["N", "4c", 0, 0.875, 0.25], ["N", "8g", 0.1914, 0.628, 0.25]], "relaxed_in": "r²SCAN", "starting_structure": "a measured one from the Crystallography Open Database"}, "values": {"refractive_index_at_long_wavelengths": 2.63, "electronic_permittivity": 6.89, "refractive_index_at_589_nm": 3.24, "refractive_index_at_589_nm_by_polarisation": {"along a": 2.62, "along b": 3.13, "along c": 3.87}, "birefringence_at_long_wavelengths": 0.236, "birefringence_at_589_nm": 1.251, "abbe_number": null, "onset_of_direct_absorption_at_1_per_μm_eV": 1.71, "onset_above_band_gap_eV": 0.07, "onset_of_direct_absorption_at_10_per_μm_eV": 2.08, "direct_absorption_at_589_nm_per_μm": 11, "efficiency_of_an_ideal_solar_cell_0.5_μm_thick_by_direct_absorption_percent": 27.1}, "ground_state": {"method": "r²SCAN", "program": "dft", "energy_above_hull_meV_per_atom": 0, "magnetic_order": "antiferromagnetic"}, "notes_on_the_results": {"notes": ["Every transition is moved up by 1.26 eV, which makes the least direct gap 1.71 eV, as in HSE06. The band gap in HSE06 is 1.64 eV, and without phonons nothing is absorbed between the two.", "The transition across r²SCAN's least direct gap, at Γ, is weak: its Kane energy 2|p|²/m is 0.18 eV, as a mean over polarisations (0.54 along a, 0.00 along b and 0.00 along c). No transition at that point up to 3.0 eV higher has a mean Kane energy of 1 eV.", "Some polarisation reaches 1 per μm at 1.71 eV, and at 1.99 eV all of them do, a spread of 0.28 eV. By axis, it is first reached at 1.71 eV along a, 1.97 eV along b and 1.99 eV along c.", "Up to 9 eV, the mean ε₂, smoothed, has peaks of 3.8 at 2.3 eV, 7.6 at 2.8 eV, 6.1 at 3.2 eV and 8.5 at 5.9 eV.", "Light of 589 nm lies above the direct gap, so the index there is the real part of a complex one, which we haven't tested and which can change fast with the wavelength. The mean index doesn't rise from 656 nm to 486, where it is 3.04 and 3.02, so it has no Abbe number.", "Sunlight (AM1.5G) offers 24.5 mA/cm² above the band gap of 1.64 eV, of which a film 500 nm thick on a mirror, with no reflection at its front, absorbs 22.0. With only the radiative loss of a perfect absorber with that gap, a film's efficiency would be 27.1%. That is as uncertain as the absorption near the edge.", "The shift exceeds the gap that it corrects, so the strength of the absorption near the edge is uncertain. Where that absorption is strong, the index is uncertain too, even at long wavelengths. In a magnet one shift for all transitions is crude, and those within an ion's own shell, which colour many such crystals, are missing.", "The remaining notes are on the crystal's structure and ground state.", "An estimate puts this formula's other structure higher. It rests on a stored DFT result in the DFT code's r²SCAN+rVV10, shifted by a fit to the scale of the DFT code's r²SCAN. Only the shift depends on a structure that a learned potential relaxed.", "Without a U, the gap in r²SCAN of a compound with moments on an open d shell can be several times too narrow."]}, "run_times": {"this_property": ["HSE06 single point with band energies (14 atoms, 36 k-points, bands at 2 k-points, spin-polarised): 2.5 min on 16 vCPUs (AMD EPYC).", "r²SCAN single point with independent-particle optics, 2 runs (14 atoms, 192 k-points, spin-polarised): 56 s (1 k-point for the optics, 57 empty bands) and 12 min (86 empty bands) on 16 vCPUs (AMD EPYC).", "Together these used 4.1 vCPU-hours."]}}